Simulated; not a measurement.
{"formula": "Zn2PN3", "space_group": "Cmc2_1", "property": "an insulator's quasiparticle gap, as photoemission measures it", "method": {"name": "G₀W₀, starting from the crystal as relaxed in r²SCAN", "program": "dft", "settings": {"start": "HSE06"}, "as_run": ["G₀W₀ from HSE06, by the DFT code, on the structure that r²SCAN relaxed in the DFT code, with the screening's full dependence on frequency and without spin–orbit coupling or phonons. G₀W₀'s gap includes the effect of the self-energy's off-diagonal terms."], "by_quantity": ["band gap, least direct gap: G₀W₀ from HSE06"], "in_general": "One step of many-body perturbation theory corrects a starting functional's band edges for screened exchange and correlation. Excitons, phonons and spin–orbit coupling, which usually lower absorption edges, are left out. Started from r²SCAN it averaged 0.1 eV above 24 simple solids' measured gaps, and started from HSE06 0.3, scattering by 0.2. Those tests extrapolated the basis, where this calculation takes the DFT code's correction for it, and their errors needn't hold where compact d or f levels form a band edge. None of these tests had the self-energy's off-diagonal terms. The DFT code calculates the quasiparticle levels. Our own scripts extrapolate them in k-points, apply the DFT code's correction for the incomplete basis and the effect of its off-diagonal terms, interpolate the corrections onto the crystal's denser bands, and for heavy atoms may estimate spin–orbit coupling from its effect in r²SCAN."}, "caution": "Some of these results are doubtful; see the notes after them.", "structure": {"cell": {"a": 9.329, "b": 5.448, "c": 4.931}, "sites": [["Zn", "8b", 0.165, 0.1593, 0], ["P", "4a", 0, 0.3401, 0.4871], ["N", "4a", 0, 0.3811, 0.8335], ["N", "8b", 0.1445, 0.1958, 0.4043]], "relaxed_in": "r²SCAN", "starting_structure": "a calculated one from the Materials Project"}, "values": {"band_gap_by_G₀W₀_from_HSE06_in_eV": 4.97, "least_direct_gap_by_G₀W₀_from_HSE06_in_eV": 5.83, "excess_of_the_least_direct_gap_over_the_band_gap_by_G₀W₀_from_HSE06_in_eV": 0.86}, "notes_on_the_results": {"notes": ["G₀W₀ from HSE06, by the DFT code, on the structure that r²SCAN relaxed in the DFT code, with the screening's full dependence on frequency and without spin–orbit coupling or phonons. G₀W₀'s gap includes the effect of the self-energy's off-diagonal terms.", "Band gap by G₀W₀: 4.97 eV, indirect, from a point near k = (1, 0.32, 0) to Γ. The least direct gap is 5.83 eV, at Γ. Here k is in the reciprocal axes of the conventional cell.", "In HSE06, G₀W₀'s two edge states lie 4.17 eV apart. With bare exact exchange in place of HSE06's exchange and correlation they would lie 11.9 eV apart, so screening and the bands' mixing together take back 6.9 eV. The quasiparticles' weights Z are 0.81 at the top and 0.84 at the bottom.", "Convergence: 64 k-points, with the screening and the empty bands cut off at 100 eV, give an unconverged 4.70 eV between the two states that form the edges once the basis is corrected, but before the bands mix. Extrapolating the mesh, from 32 and 64 points, changes that by −0.01 eV. The DFT code's own correction for the incomplete basis, taken from two further runs on that finer mesh, one without it and one with it and with the program's own choice of bands and screening cutoff, changes it by +0.29 eV. The self-energy's off-diagonal terms, which let the bands mix, are from one more run on that mesh, and change the gap by 0.00 eV. An edge lies between the mesh's points, where the correction is interpolated. The numerical error is about ±0.25 eV, mostly from the basis. That error's share from the basis isn't measured for this crystal, but is taken as 40% of the correction, and at least 0.25 eV. That of the mixing isn't estimated, and is left out.", "Where HSE06 mixes Zn's filled 3d levels into the valence top, the off-diagonal terms can undo part of that and raise the top, though no second code has checked by how much. The weights Z, the gaps between the same states and any remark on the bands' order are for the states before they mix. The compact d levels of Zn converge very slowly with the basis in GW, so where they form a band edge, the gap rests on the DFT code's correction for that basis, and may be off by a few tenths of an eV. But its accuracy isn't established for Zn, where the error may be larger. Spin–orbit coupling changes r²SCAN's gap by under 0.02 eV.", "The self-energy's off-diagonal terms, which G₀W₀ usually leaves out, are included here. They change its band gap by 0.00 eV, and that figure may be off by an amount that isn't measured for this crystal."], "on_the_method": {"caveats": ["Where HSE06 mixes Zn's filled 3d levels into the valence top, the off-diagonal terms can undo part of that and raise the top, though no second code has checked by how much. The weights Z, the gaps between the same states and any remark on the bands' order are for the states before they mix. The compact d levels of Zn converge very slowly with the basis in GW, so where they form a band edge, the gap rests on the DFT code's correction for that basis, and may be off by a few tenths of an eV. But its accuracy isn't established for Zn, where the error may be larger.", "The self-energy's off-diagonal terms, which G₀W₀ usually leaves out, are included here. They change its band gap by 0.00 eV, and that figure may be off by an amount that isn't measured for this crystal.", "An edge lies between the mesh's points, where the correction is interpolated. The numerical error is about ±0.25 eV, mostly from the basis. That error's share from the basis isn't measured for this crystal, but is taken as 40% of the correction, and at least 0.25 eV. That of the mixing isn't estimated, and is left out."], "uncertainty_of_the_calculation": {"band gap": "0.25 eV"}}}, "run_times": {"this_calculation": ["G₀W₀@HSE06 quasiparticle energies with their ground state (12 atoms, 32 k-points, 329 bands, 100 eV screening cutoff): 72 s on 4 vCPUs (Intel Xeon).", "G₀W₀@HSE06 quasiparticle energies with their ground state (12 atoms, 64 k-points, 329 bands, 100 eV screening cutoff): 27 s on 16 vCPUs (AMD EPYC).", "G₀W₀@HSE06 quasiparticle energies without the basis correction, with their ground state (12 atoms, 64 k-points, 329 bands, 100 eV screening cutoff): 2.2 min on 4 vCPUs (Intel Xeon).", "G₀W₀@HSE06 quasiparticle energies with the basis correction, with their ground state (12 atoms, 64 k-points, 226 bands, 100 eV screening cutoff): 2.2 min on 4 vCPUs (Intel Xeon).", "G₀W₀@HSE06 quasiparticle energies with the basis correction and off-diagonal terms, with their ground state (12 atoms, 64 k-points, 226 bands, 100 eV screening cutoff): 2.9 min on 4 vCPUs (Intel Xeon).", "r²SCAN single point with band energies, 2 runs (12 atoms, 72 k-points): 5 s (bands at 1 k-point) and 7 s (bands at 13 k-points) on 4 vCPUs.", "r²SCAN+SOC single point with band energies (12 atoms, 72 k-points, with a search for the band edges over many further k-points): 12 s on 16 vCPUs (Intel Xeon).", "Together these used 45 vCPU-minutes."]}}